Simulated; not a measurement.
{"formula": "AgAu5Sn", "space_group": "C2/c", "property": "orbital make-up of the electronic states", "method": {"name": "r²SCAN, with Löwdin's projections of the states", "program": "our DFT code", "known_error": "In our tests on 61 crystals, our DFT code and VASP agreed within 0.05 eV on a centre and 1 point on a share nine times in ten, but another choice of orbitals often changes a share by 10 to 60% of itself, and typically moves a centre by 0.1 eV, or by 0.3 for an early metal's d and 0.7 for a metal's p."}, "notes": ["Our DFT code projects the states on free atoms' orbitals, made orthogonal by Löwdin's method, and our own script averages over energy, so counts and shares are approximate.", "A shell's centre is the mean energy of the middle 80% of its filled states, over all its element's atoms, and its marks are the means around their 10% and 90% points. Its count includes its share of the bonds, so a formally empty shell has one too.", "Energies are from the Fermi level, and states are counted down to −12 eV, or −17 for Sn 5s and Sn 5p. A shell may have gaps between its marks, so its centre is a mean and needn't be a level. Weight in a distant band can pull a mark far out, and the centre too.", "Densities of states are of both spins, and are converged to about 5%, except beside narrow peaks and in dips. Those at the Fermi level are averaged over about 0.1 eV, so beside a steep edge they take in its tail.", "These states are calculated without spin–orbit coupling, which would split Au 5d and Sn 5p."], "caution": "Some of these results are doubtful; see the notes after them.", "structure": {"cell": {"a": 6.423, "b": 8.017, "c": 10.586, "beta": 103.96}, "sites": [["Ag", "4e", 0, 0.179, 0.25], ["Au", "4e", 0, 0.8048, 0.25], ["Au", "8f", 0.1154, 0.5053, 0.6534], ["Au", "8f", 0.1826, 0.1022, 0.5444], ["Sn", "4c", 0.25, 0.25, 0]], "relaxed_in": "r²SCAN", "starting_structure": "a calculated one from the Alexandria database"}, "values": {"filled_shells": {"Ag 4d": {"electrons_per_atom": 9.9, "centre_eV": -4.39, "lower_mark_eV": -5.9, "upper_mark_eV": -3.0}, "Au 5d": {"electrons_per_atom": 9.7, "centre_eV": -4.57, "lower_mark_eV": -6.3, "upper_mark_eV": -2.8}, "Sn 5s": {"electrons_per_atom": 1.7, "centre_eV": -7.61, "lower_mark_eV": -10.1, "upper_mark_eV": -1.5}, "Sn 5p": {"electrons_per_atom": 2.9, "centre_eV": -4.24, "lower_mark_eV": -7.3, "upper_mark_eV": -0.7}}, "states_at_the_fermi_level_per_eV_per_atom": 0.25, "mean_states_per_eV_per_atom_in_ranges_from_the_fermi_level": {"−1.5 to 0 eV": 0.29, "−0.3 to 0 eV": 0.26, "0 to 0.3 eV": 0.26, "0 to 1.5 eV": 0.3}, "shares_at_the_fermi_level_percent": {"Sn 5p": 23, "Au 5d": 19, "Sn 5s": 5, "Ag 4d": 2, "the rest": 51}, "states_at_the_fermi_level_per_eV_per_atom_of_its_element": {"Ag 4d": 0.036, "Au 5d": 0.067, "Sn 5s": 0.085, "Sn 5p": 0.39}}, "ground_state": {"method": "r²SCAN", "program": "our DFT code", "energy_above_hull_meV_per_atom": 67, "magnetic_order": "none"}, "notes_on_the_results": {"notes": ["Within 1.5 eV of the Fermi level the density of states, per eV and atom and averaged over about 0.1 eV, is highest (0.35) at −1.40 eV. Within 1.5 eV of the Fermi level it is lowest (0.25) at −0.05 eV.", "The rest of the states lies in shells that aren't named, such as most elements' outer s, or in no orbital, as between the atoms. At the Fermi level it is so large that the named shells are a poor description. Most metals' empty p shells aren't projected on, so their neighbours' counts and shares take in part of that weight.", "The remaining notes are on the crystal's structure and ground state.", "The crystal's relaxation moved far from the starting structure."]}, "run_times": {"this_property": ["Our DFT code, r²SCAN single point with density of states (14 atoms, 196 k-points, 1,372-point k-mesh for the density of states): 2.5 min on 16 vCPUs (Intel Xeon)."]}}